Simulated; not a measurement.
{"formula": "SiP", "space_group": "P-3m1", "property": "band gap", "method": {"name": "HSE06, without phonons or spin–orbit coupling, but for the values that name the coupling", "program": "dft", "known_error": "In our tests on 150 semiconductors to which it gave 1 to 4 eV, HSE06 missed the measured gap by 0.3 eV on average, and was up to about 1 eV too narrow in ionic ones."}, "structure": {"cell": {"a": 3.53, "c": 7.687}, "sites": [["Si", "2c", 0, 0, 0.1518], ["P", "2d", "1/3", "2/3", 0.2801]], "relaxed_in": "r²SCAN+rVV10", "starting_structure": "a calculated one from the Alexandria database"}, "values": {"band_gap_eV": 1.11, "gap_type": "indirect", "valence_top_at": "A", "conduction_bottom_at": "L", "least_direct_gap_eV": 2.64, "least_direct_gap_at": "M", "band_gap_with_spin_orbit_eV": 1.11}, "measured": ["Measured on SiP (Cmc21): band gap 1.71 eV."], "ground_state": {"method": "r²SCAN+rVV10", "program": "dft", "energy_above_hull_meV_per_atom": 8, "band_gap_eV": 0.67, "magnetic_order": "none"}, "notes_on_the_results": {"notes": ["Spin–orbit coupling doesn't change the gap in r²SCAN on this structure, and so is taken not to change HSE06's.", "The remaining notes are on the crystal's structure and ground state.", "The crystal lies 8 meV per atom above another structure of this formula, a measured one (COD 7229436) in space group Cmc2_1."]}, "run_times": {"this_property": ["HSE06 single point with band energies (4 atoms, 243 k-points, bands at 4 k-points): 9 s on 16 vCPUs (AMD EPYC).", "r²SCAN single point, 2 runs (4 atoms): 5 s (144 k-points) and 6 s (540 k-points) on 4 vCPUs (Intel Xeon).", "r²SCAN single point with band energies, 3 runs (4 atoms, 300 k-points): from 5 s (bands at 9 k-points) to 8 s (bands at 73 k-points) on 4 vCPUs (Intel Xeon), summing to 21 s.", "r²SCAN+SOC single point with band energies (4 atoms, 243 k-points, with a search for the band edges over many further k-points): 6 s on 16 vCPUs (Intel Xeon).", "Together these used 6.1 vCPU-minutes.", "Of these, the runs added for a study of the band edges with spin–orbit coupling (methods run: r²SCAN, r²SCAN+SOC) used 3.7 vCPU-minutes.", "A calculation may also rest on runs that weren't added for it."]}}